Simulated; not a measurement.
{"formula": "Nb4Co4Si7", "space_group": "I4/mmm", "property": "orbital make-up of the electronic states", "method": {"name": "r²SCAN, with Löwdin's projections of the states", "program": "our DFT code", "known_error": "In our tests on 61 crystals, our DFT code and VASP agreed within 0.05 eV on a centre and 1 point on a share nine times in ten, but another choice of orbitals often changes a share by 10 to 60% of itself, and typically moves a centre by 0.1 eV, or by 0.3 for an early metal's d and 0.7 for a metal's p."}, "notes": ["Our DFT code projects the states on free atoms' orbitals, made orthogonal by Löwdin's method, and our own script averages over energy, so counts and shares are approximate.", "A shell's centre is the mean energy of the middle 80% of its filled states, over all its element's atoms, and its marks are the means around their 10% and 90% points. Its count includes its share of the bonds, so a formally empty shell has one too.", "Energies are from the Fermi level, and states are counted down to −12 eV, or −17 for Nb 4d and Si 3p. A shell may have gaps between its marks, so its centre is a mean and needn't be a level. Weight in a distant band can pull a mark far out, and the centre too.", "Densities of states are of both spins, and are converged to about 5%, except beside narrow peaks and in dips. Those at the Fermi level are averaged over about 0.1 eV, so beside a steep edge they take in its tail.", "The rest of the states lies in shells that aren't named, such as most elements' outer s, or in no orbital, as between the atoms. Most metals' empty p shells aren't projected on, so their neighbours' counts and shares take in part of that weight."], "structure": {"cell": {"a": 12.49, "c": 4.948}, "sites": [["Nb", "8h", 0.3659, 0.3659, 0], ["Nb", "8i", 0.1916, 0, 0], ["Co", "16k", 0.1487, 0.6487, 0.25], ["Si", "4e", 0, 0, 0.2508], ["Si", "8h", 0.2092, 0.2092, 0], ["Si", "8i", 0.4054, 0, 0], ["Si", "8j", 0.2007, 0.5, 0]], "relaxed_in": "r²SCAN", "starting_structure": "a calculated one from the Materials Project"}, "values": {"filled_shells": {"Nb 4d": {"electrons_per_atom": 4.4, "centre_eV": -2.81, "lower_mark_eV": -6.8, "upper_mark_eV": -0.5}, "Co 3d": {"electrons_per_atom": 8.0, "centre_eV": -2.36, "lower_mark_eV": -4.7, "upper_mark_eV": -0.8}, "Si 3p": {"electrons_per_atom": 2.8, "centre_eV": -4.54, "lower_mark_eV": -8.8, "upper_mark_eV": -1.8}}, "states_at_the_fermi_level_per_eV_per_atom": 0.5, "mean_states_per_eV_per_atom_in_ranges_from_the_fermi_level": {"−1.5 to 0 eV": 0.75, "−0.3 to 0 eV": 0.57, "0 to 0.3 eV": 0.41, "0 to 1.5 eV": 0.44}, "shares_at_the_fermi_level_percent": {"Nb 4d": 44, "Co 3d": 39, "Si 3p": 12, "the rest": 6}, "states_at_the_fermi_level_per_eV_per_atom_of_its_element": {"Nb 4d": 0.82, "Co 3d": 0.73, "Si 3p": 0.12}}, "ground_state": {"method": "r²SCAN", "program": "our DFT code", "energy_above_hull_meV_per_atom": 0, "magnetic_order": "none"}, "notes_on_the_results": {"notes": ["Within 1.5 eV of the Fermi level the density of states, per eV and atom and averaged over about 0.1 eV, is highest (1.16) at −1.15 eV. Within 1.5 eV of the Fermi level it is lowest (0.35) at +0.80 eV."]}, "run_times": {"this_property": ["Our DFT code, r²SCAN single point with density of states (30 atoms, 8×8×8 k-mesh, 14×14×14 k-mesh for the density of states): 2.1 min on 16 vCPUs (AMD EPYC)."]}}